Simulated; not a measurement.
{"formula": "Rb6Si10O23", "space_group": "P-62m", "property": "effective masses", "method": {"name": "r²SCAN without spin–orbit coupling or phonons, as the bare bands' conductivity masses, averaged over each edge's carriers at 300 K", "program": "The DFT code and BoltzTraP2 26.3.1", "known_error": "We have no test on bands as narrow as its holes', whose masses depend strongly on the functional, and whose real carriers often hop as small polarons, while in our tests the electrons' masses of 12 semiconductors were 8% off HSE06's."}, "notes": ["A carrier's mass is the harmonic mean over directions.", "The distance to the next band is the least at one k-point, among the states within 0.1 eV of the edge.", "Values are capped at 50 mₑ. A heavier mass is only rough, and the interpolation's noise can make it far too light.", "The remaining notes are on the crystal's structure and ground state.", "A real form can lie above another if it is made at high pressure or temperature. DFT can also misrank two forms, as r²SCAN puts rutile above anatase, and hcp Co above bcc.", "The gap in r²SCAN is typically 20 to 30% too narrow, by our tests."], "values": {"electron_mass_mₑ": 0.5, "electron_masses_by_direction_mₑ": {"in the ab plane": 0.49, "along c": 0.52}, "electron_density_of_states_mass_mₑ": 0.49, "effective_density_of_conduction_states_at_300_K_per_cm3": 8.7e+18, "conduction_bottom_at": "Γ", "distance_to_the_next_conduction_band_eV": 1.82, "hole_mass_mₑ": 7.0, "hole_masses_by_direction_mₑ": {"in the ab plane": "over 50", "along c": 2.3}, "hole_density_of_states_mass_mₑ": 16, "effective_density_of_valence_states_at_300_K_per_cm3": 1.6e+21, "valence_top_at": "A", "distance_to_the_next_valence_band_eV": 0.0}, "structure": {"cell": {"a": 9.551, "c": 8.225}, "sites": [["Rb", "3f", 0.2387, 0, 0], ["Rb", "3g", 0.2525, 0, 0.5], ["Si", "4h", "1/3", "2/3", 0.1956], ["Si", "6i", 0.6037, 0, 0.3025], ["O", "2c", "1/3", "2/3", 0], ["O", "3g", 0.6166, 0, 0.5], ["O", "6i", 0.752, 0, 0.2219], ["O", "12l", 0.1502, 0.5706, 0.2603]], "relaxed_in": "r²SCAN", "starting_structure": "a calculated one from the Materials Project"}, "ground_state": {"method": "r²SCAN", "program": "dft", "energy_above_hull_meV_per_atom": 19, "magnetic_order": "none"}, "notes_on_the_results": {"notes": ["Holes, whose edge lies at A: 840 mₑ in the ab plane and 2.34 along c, with a harmonic mean of 6.97. Their density-of-states mass, with all bands and valleys, is 16.2 mₑ. Two bands meet at the edge, to within 5 meV.", "The remaining notes are on the crystal's structure and ground state.", "Another structure of this formula, a measured one (COD 1528018) in space group Amm2, lies 19 meV per atom below the crystal."]}, "run_times": {"this_property": ["r²SCAN single point with band energies, 5 runs (39 atoms, 3×3×3 k-mesh): from 14 s (bands at 15 k-points) to 1.9 min (bands at 320 k-points) on 16 vCPUs (AMD EPYC), summing to 5.5 min.", "BoltzTraP2, band interpolation and Boltzmann transport (39 atoms, 13 bands, 171 irreducible k-points): 5 s on 4 vCPUs (AMD EPYC).", "Together these used 88 vCPU-minutes."]}}